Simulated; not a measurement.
{"formula": "Sc4FeCu3", "space_group": "P4/mmm", "property": "relaxed structure and formation energy", "method": {"name": "r²SCAN", "program": "dft", "known_error": "On magnetic metals in our tests, it missed measured formation enthalpies by 0.08 eV per atom and volumes by 2% on average. Its competing phases and elements may have used any of our builds. Put on one zero, their energies agreed within 0.13 meV per atom in nine of ten, but about one magnetic run in fifty ended in another state."}, "notes": ["A learned potential took the relaxation's first steps, and DFT finished it. No distortion of lower symmetry was looked for, except any that an order of spins or orbitals brings, so the crystal may be unstable against one.", "The hull is built from a list of measured and predicted phases of these elements, in the same method. Most of those were relaxed by a learned potential and then loosely by DFT, which in a few left the potential's cell as it was.", "In our tests the cohesive energies of 22 transition metals missed by 0.4 eV per atom on average, and a compound carries its elements' errors in proportion.", "The states at the Fermi level are averaged over about 0.1 eV.", "A label such as Sc1 counts that element's sites, in the structure's order.", "The formation energy is relative to hcp Sc (ferromagnetic in r²SCAN, unlike the real metal; the moments lower that metal by about 40 meV per Sc atom), ferromagnetic bcc Fe and fcc Cu.", "Our list of phases has no other structure of this formula, so none was compared.", "r²SCAN puts the magnetic metals Cr, Fe and Co too low in energy beside many of their compounds, so one that has been made can seem unstable, most of all where that element is among its competing phases. In our tests, the formation energies of CoSb, Co₂P, Zr₂Co, HfCo₂, FeGe, FeSi and Cr₃Si lay about 0.1 to 0.2 eV per atom above measured ones, but those of Pt's alloys with Cr or Fe (CrPt₃, FePt, FePt₃ and Fe₃Pt) lay about as far below.", "r²SCAN can give a metal moments that are too large, or that the real one lacks, and can choose the wrong order."], "structure": {"cell": {"a": 3.218, "c": 13.007}, "sites": [["Sc", "2g", 0, 0, 0.121], ["Sc", "2g", 0, 0, 0.3752], ["Fe", "1c", 0.5, 0.5, 0], ["Cu", "1d", 0.5, 0.5, 0.5], ["Cu", "2h", 0.5, 0.5, 0.2498]], "relaxed_in": "r²SCAN", "before_relaxation": {"source": "a calculated one from the Alexandria database", "space_group": "P4/mmm", "cell": {"a": 3.205, "c": 13.045}, "sites": [["Sc", "2g", 0, 0, 0.1143], ["Sc", "2g", 0, 0, 0.3721], ["Fe", "1c", 0.5, 0.5, 0], ["Cu", "1d", 0.5, 0.5, 0.5], ["Cu", "2h", 0.5, 0.5, 0.2463]]}}, "values": {"formation_energy_eV_per_atom": -0.178, "energy_above_hull_meV_per_atom": 60, "cohesive_energy_eV_per_atom": 4.23, "band_gap_eV": 0.0, "states_at_fermi_level_per_eV_per_atom": 0.88, "unenhanced_sommerfeld_coefficient_mJ_per_K2_per_mol_of_atoms": 2.07, "density_g_per_cm3": 5.26, "volume_Å3_per_atom": 16.84, "magnetic_order": "antiferromagnetic", "kind_of_order_is_decided_in_this_method": true, "net_moment_μB_per_formula_unit": 0.0, "dimensions_of_bonding": 3, "is_polar": false, "nearest_neighbours_Å": {"Sc–Fe": 2.77, "Sc–Cu": 2.79}, "neighbours": {"Sc1": "4 Fe at 2.77 Å, 4 Cu at 2.83 Å and 6 Sc (1 at 3.15, 4 at 3.22 and 1 at 3.31 Å)", "Sc2": "8 Cu (4 at 2.79 and 4 at 2.80 Å) and 6 Sc (4 at 3.22, 1 at 3.25 and 1 at 3.31 Å)", "Fe": "8 Sc at 2.77 Å, 4 Fe at 3.22 Å and 2 Cu at 3.25 Å", "Cu1": "8 Sc at 2.79 Å and 6 Cu (4 at 3.22 and 2 at 3.25 Å)", "Cu2": "8 Sc (4 at 2.80 and 4 at 2.83 Å), 5 Cu (4 at 3.22 and 1 at 3.25 Å) and 1 Fe at 3.25 Å"}, "lowest_mixture_of_other_formulas": [{"formula": "ScCu", "space_group": "Pm-3m", "share_of_atoms": 0.625, "formation_energy_eV_per_atom": -0.27, "structure_is_from": "the Materials Project"}, {"formula": "Sc2Cu", "space_group": "Pnma", "share_of_atoms": 0.188, "formation_energy_eV_per_atom": -0.205, "structure_is_by_analogy": true}, {"formula": "ScFe2", "space_group": "Fd-3m", "share_of_atoms": 0.188, "formation_energy_eV_per_atom": -0.164, "structure_is_from": "the Materials Project"}], "energy_above_that_mixture_meV_per_atom": 60}, "run_times": {"relaxation_and_ground_state": ["The learned potential PET-OMat, first guess at the structure, which DFT may not use (8 atoms): 13 s on 4 vCPUs (Intel Xeon).", "r²SCAN single point, 11 runs: from 9 s (8 atoms, 324 k-points, light settings) to 41 s (16 atoms, 128 k-points, spin-polarised, light settings) on 4 vCPUs, summing to 4.2 min.", "r²SCAN single point, 12 runs (spin-polarised): from 12 s (16 atoms, 200 k-points, light settings) to 98 s (32 atoms, 242 k-points) on 16 vCPUs (AMD EPYC), summing to 7.2 min.", "r²SCAN relaxation, 5 runs: from 12 s (8 atoms, 968 k-points, 4 steps) to 40 s (16 atoms, 324 k-points, spin-polarised, 4 steps) on 16 vCPUs (AMD EPYC), summing to 2.2 min.", "r²SCAN relaxation (8 atoms, 256 k-points, 6 steps): 20 s on 4 vCPUs (AMD EPYC).", "r²SCAN single point, 2 runs (8 atoms, spin-polarised, light settings): 48 s (324 k-points) and 3.0 min (256 k-points) on 4 vCPUs (AMD EPYC).", "r²SCAN single point with band energies (16 atoms, 484 k-points, bands at 102 k-points, spin-polarised): 46 s on 16 vCPUs (AMD EPYC).", "Together these used 3.3 vCPU-hours."]}}